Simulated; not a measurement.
{"property": "formation energy and charge levels of a defect in a 2D semiconductor or insulator", "host": "monolayer SnSe₂ (1T)", "formula": "SnSe2", "defect": "S on a site of Se", "symbol": "S_Se", "series": ["Atoms on a site of Se, in monolayer SnSe₂, with what is put in changing", "Monolayers with S on the site of an anion, with the host changing"], "method": "Plane-wave PAW DFT in our DFT code, on a free-standing monolayer that repeats only in its plane, with no symmetry and no vibrations. r²SCAN+rVV10 made 65 rough relaxations in a cell of 36 sites at one k-point, from different sites, remade bonds, random moves and net spins, and from the lowest neutral shapes among 120 relaxations in the learned potential PET-MAD and in another. r²SCAN+rVV10 relaxed the lowest few at each charge in the main cell of 108 sites at Γ, and HSE06, which has no dispersion here, relaxed the lowest few of those, and each charge's shape at the next. r²SCAN+rVV10 also tried HSE06's lowest. rev-vdW-DF2 relaxed only r²SCAN+rVV10's lowest, or failing that HSE06's. Each of these three functionals has its own lattice, which is held. Forces were brought under 0.025 eV/Å. The charges from −2 to +2 were tried. The screened hybrid is a single point on HSE06's structure. It is r²SCAN with a share of exact exchange that follows the sheet's calculated screening, from 10% at short range to 100% at long range. Spin–orbit coupling is only in the values that name it, which are single points with any moment along the normal. Each listed charge's lowest state in the main cell was tested by our DFT code's search for lower electronic states. A charged cell is corrected to a lone defect by our own form of the dielectric-slab correction (after Komsa and others, Phys. Rev. X 4, 031044), with r²SCAN+rVV10's static polarisabilities and the far atoms' potentials.", "lab_check_and_known_error": "This kind missed its lab check for levels, sites and ionisation energies, and passed it for the type of doping. The levels were measured by tunnelling in Mo and W dichalcogenides on substrates, while these sheets are free, and are themselves uncertain by 0.1 to 0.35 eV. With spin–orbit shifts added, HSE06's one-electron levels missed 21 measured depths by 0.30 eV on average (14% of the gap, against a mark of 10%), mostly by being shallower, and ordered 87% of clearly different pairs rightly. Its charge transition levels missed 12 by 0.29 eV (15%), the screened hybrid's by 0.27 (14%), and both ordered only 55% rightly. HSE06 had the measured type of doping in 24 of 26 cases, and the site, shape or spin in 10 of 14, some of them measured on thicker crystals, and two hosts' ionisation energies missed by 3% on average. Before doubtful measurements were set aside those were 25 of 29, 10 of 15 and, for three hosts, 6%. No formation energy was checked against a measurement. In r²SCAN+rVV10, and mostly in Mo and W dichalcogenides, a cell about twice as large moved formation energies and levels by 0.02 eV on average (under 1% of the mean energy or gap), though a shallow carrier's can move by 0.2. In that functional VASP repeated 49 formation energies to 0.02 eV on average (0.7% of their mean size), and 99 levels to under 0.01 eV (0.3% of the gap). In 59 cases from across this kind, a search with three times the starts found an HSE06 state that was over 0.1 eV lower (4% of a typical gap) at 10 of 195 charges, by up to 0.85 eV, though at none in a Mo or W dichalcogenide.", "definitions": "A defect counts as named while its guests stay near their sites and no other atom leaves its own by most of a bond. Other defects of the same atoms, such as swaps, weren't searched in full. Charge transition levels are thermodynamic, between the lowest shapes and spins found at each charge, and include the weakly screened energy of charging a sheet in vacuum. Of the band gaps, only the screened hybrid's and G₀W₀'s have that energy too, so a level just beyond another method's edge (a negative depth) can be inside a free sheet's gap. The screened hybrid's depths can be a few tenths of an eV too large, as its gap is mostly wider than G₀W₀'s and lacks spin–orbit coupling. A substrate or a dielectric would narrow the gap, and make donors and acceptors shallower. A carrier spreads over the cell if its mean weight on the outer half of the atoms is over 60% of that on all. A charge that is only such a carrier isn't counted, and a method that doesn't hold a charge has no value for its levels. A defect that is positive at mid-gap acts as a donor, and one that is negative as an acceptor, while a neutral one may still be a deep trap. There two charges are given where a level lies within 0.1 eV, and a neutral defect's spread carrier counts as given up. The screening length is 2π times the in-plane polarisability. One-electron levels are Kohn–Sham eigenvalues above that method's valence band, aligned by the far atoms with no charge correction. They're among the ten bands on either side of the last filled one, less those that spread over the cell. Without spin or spin–orbit coupling each holds two electrons. HSE06's solid reservoirs have r²SCAN+rVV10's cells, which are scaled to its own minimum unless they hold layers, chains or molecules. In a limit that is rich in one of the host's elements, the monolayer sets the other's, and no further compound is considered. A method in which the monolayer is unstable against its elements has no such limits. Heights count from the bent sheet, and nearest atoms are in Å from the defect's middle, with z along the normal. Moments are Hirshfeld's. A small v is a vacancy.", "notes": ["In HSE06 the level to the charge +1 lies well inside the valence band, and isn't listed.", "At the charge -1, r²SCAN+rVV10 didn't hold a further electron at the defect.", "At the charge -2, r²SCAN+rVV10 didn't hold a further electron at the defect.", "In the screened hybrid the charge +2 isn't listed as stable, since it's the lowest only at Fermi levels where the perfect sheet itself traps carriers, or within 0.05 eV of those."], "host_values": {"lattice_constants_Å": {"HSE06": [3.823], "r²SCAN+rVV10": [3.815], "rev-vdW-DF2": [3.848]}, "bonds_in_HSE06_Å": {"Sn–Se": [2.7]}, "band_gap_eV": {"HSE06": 1.52, "screened hybrid": 2.36, "r²SCAN+rVV10": 1.1, "rev-vdW-DF2": 0.71, "r²SCAN+rVV10 with spin–orbit coupling": 1.08, "G₀W₀ from r²SCAN, on HSE06's structure": 2.19}, "valence_band_from_the_vacuum_eV": {"HSE06": -6.58, "screened hybrid": -7.05, "r²SCAN+rVV10": -6.34, "rev-vdW-DF2": -6.17, "r²SCAN+rVV10 with spin–orbit coupling": -6.29}, "static_screening_length_in_r²SCAN+rVV10_Å": 57.8, "carriers_trapped_by_the_perfect_sheet": {"about": "In the same cells and methods, the sheet with no defect was searched for a pair of holes or of electrons that traps itself, from joined atoms and broken bonds, and in HSE06 for a single carrier, from a few distortions. A positive depth means that they are lower trapped than in the band, and a negative one that the state is metastable. No barrier to trapping was calculated, and none of this was checked against a measurement.", "states": [{"carriers": "two holes", "structure_in_HSE06": "Of the host's atoms, these have drawn together: Se–Se from 3.82 to 2.39 Å. Of the host's atoms, these have drawn apart: Se–Sn from 2.70 to 3.85 Å (×2). The sheet bends by 0.2 Å across the cell.", "transition": "(+2/0)", "above_the_valence_band_eV": {"HSE06": -0.08, "screened hybrid": 0.24, "r²SCAN+rVV10": -0.44}}]}, "formation_energy_eV_per_formula_unit": {"HSE06": -1.22, "r²SCAN+rVV10": -1.11, "rev-vdW-DF2": -0.81}}, "formation_energy_when_neutral_eV": {"from α-S and solid Se (P3_121)": {"HSE06": -0.05, "r²SCAN+rVV10": -0.11, "rev-vdW-DF2": -0.13}, "on the two limits": "They are lower bounds, since a guest's own compounds with the host's elements may form first, which can raise them by several eV.", "Sn-rich, with S from α-S": {"HSE06": -0.66, "r²SCAN+rVV10": -0.67, "rev-vdW-DF2": -0.54}, "Se-rich, with S from α-S": {"HSE06": -0.05, "r²SCAN+rVV10": -0.11, "rev-vdW-DF2": -0.13}}, "charge_with_the_Fermi_level_at_mid_gap": {"HSE06": "0", "screened hybrid": "0", "r²SCAN+rVV10": "0", "rev-vdW-DF2": "0"}, "charges_stable_within_the_gap": {"HSE06": [0], "screened hybrid": [0]}, "charge_transition_levels": [{"transition": "(+2/0)", "from_the_vacuum_eV": {"HSE06": -6.66, "screened hybrid": -6.81, "r²SCAN+rVV10": -6.78, "rev-vdW-DF2": -6.64, "r²SCAN+rVV10 with spin–orbit coupling": -6.77}, "above_the_valence_band_eV": {"HSE06": -0.08, "screened hybrid": 0.24, "r²SCAN+rVV10": -0.44, "rev-vdW-DF2": -0.46, "r²SCAN+rVV10 with spin–orbit coupling": -0.48}, "below_the_conduction_band_eV": {"HSE06": 1.6, "screened hybrid": 2.12, "r²SCAN+rVV10": 1.55, "rev-vdW-DF2": 1.18, "r²SCAN+rVV10 with spin–orbit coupling": 1.55}, "notes_on_the_results": {"caution": ["In HSE06 and the screened hybrid the perfect sheet's own level for trapped holes is deeper than this one or within 0.2 eV of it, so in this step the defect holds them little better, if at all."]}}], "agreement_of_the_methods": "HSE06, r²SCAN+rVV10 and rev-vdW-DF2 all put the formation energy from the elements within 0.15 eV of zero. HSE06, screened hybrid, r²SCAN+rVV10 and rev-vdW-DF2 agree on its charge at mid-gap. From the vacuum, the 4 functionals' (+2/0) levels span 0.17 eV, or 11% of HSE06's gap.", "states": [{"charge": 2, "method": "HSE06", "net_spin_μB": 0, "structure": "One S lies 0.25 Å inwards and 0.08 Å sideways from a site of Se, with 3 Sn at 2.55 and 2.61 (×2) Å. Of the host's atoms, these have drawn together: Se–Se from 3.82 to 2.39 Å. Of the host's atoms, these have drawn apart: Se–Sn from 2.70 to 3.88 Å (×2). The sheet bends by 0.2 Å across the cell.", "Bader_charges_e": ["S -0.84"], "one_electron_levels_in_the_gap_eV": {"HSE06": [], "r²SCAN+rVV10 with spin–orbit coupling": []}, "charge_correction_eV": 2.16, "nearest_atoms": ["S 0.00 0.00 1.28", "Sn 2.01 1.16 0.22", "Sn -0.07 -2.13 -0.23", "Sn -1.88 1.00 -0.23", "Se 1.47 -0.53 -1.94", "Se 0.28 1.54 -1.94", "Se -1.76 3.19 1.38", "Se 1.88 -3.12 1.38", "Se -3.72 0.05 1.44", "Se -1.82 -3.24 1.45", "Se 1.92 3.33 1.71", "Se 3.85 0.00 1.71", "Se -2.06 -1.19 -1.75"], "next_states_found": [{"higher_by_eV": {"HSE06": 0.14}, "net_spin_μB": 0, "structure": "One S lies 0.14 Å outwards and 0.86 Å sideways from a site of Se, with 1 Se at 2.24 Å and 2 Sn at 2.62 and 2.72 Å. From it, that site's other neighbours are 1 Sn at 3.84 Å. Of the host's atoms, these have drawn apart: Se–Sn from 2.70 to 3.89 Å. The sheet bends by 0.2 Å across the cell."}]}, {"charge": 0, "method": "HSE06", "net_spin_μB": 0, "structure": "One S lies 0.18 Å inwards from a site of Se, with 3 Sn at 2.59 Å.", "Bader_charges_e": ["S -0.88"], "one_electron_levels_in_the_gap_eV": {"HSE06": [], "r²SCAN+rVV10 with spin–orbit coupling": []}, "nearest_atoms": ["S 0.00 0.00 1.33", "Sn 1.89 1.09 -0.06", "Sn 0.00 -2.18 -0.06", "Sn -1.89 1.09 -0.06", "Se 0.00 2.22 -1.63", "Se 1.92 -1.11 -1.63", "Se -1.92 -1.11 -1.62", "Se -3.79 0.00 1.53", "Se -1.89 3.28 1.52", "Se 1.89 -3.28 1.52", "Se 3.79 0.00 1.52", "Se 1.89 3.28 1.52", "Se -1.89 -3.28 1.52"], "next_states_found": [{"higher_by_eV": {"HSE06": 1.96}, "net_spin_μB": 0, "structure": "One S lies 0.24 Å inwards and 0.08 Å sideways from a site of Se, with 3 Sn at 2.55, 2.59 and 2.63 Å. Of the host's atoms, these have drawn together: Se–Se from 3.82 to 2.40 Å. Of the host's atoms, these have drawn apart: Se–Sn from 2.70 to 3.82 Å and Se–Sn from 2.70 to 3.89 Å. The sheet bends by 0.2 Å across the cell."}]}], "run_times": ["r²SCAN+rVV10 single point in our DFT code (36 atoms): 18 s on 4 vCPUs (AMD EPYC).", "r²SCAN+rVV10 rough relaxations of the search, up to eight in turn, in our DFT code, 14 runs (36 atoms): 39 to 1,328 s each on 4 vCPUs (AMD EPYC, Intel Xeon).", "relaxations with a learned potential, and not DFT (36 atoms): 4 s on one shared H100.", "relaxations with the learned potential PET-MAD, and not DFT (36 atoms): 74 s on 16 vCPUs (Intel Xeon).", "r²SCAN+rVV10 single point in our DFT code, 5 runs (108 atoms): 45 to 317 s each on 16 vCPUs (AMD EPYC, Intel Xeon).", "r²SCAN+rVV10 relaxation in our DFT code, 9 runs (108 atoms): 76 to 334 s each on 16 vCPUs (AMD EPYC, AMD EPYC 9755, Intel Xeon).", "HSE06 single point in our DFT code (108 atoms): 14 s on one H200.", "HSE06 relaxation in our DFT code, 5 runs (108 atoms): 235 to 1,497 s each on 16 vCPUs (AMD EPYC, Intel Xeon).", "HSE06 relaxation in our DFT code (108 atoms): 16 s on one H200.", "HSE06 relaxation in our DFT code (108 atoms): 30 s on one H100.", "HSE06 search for a lower electronic state in our DFT code, in which at least one calculation stopped for want of memory (108 atoms): 1,030 s on 16 vCPUs (AMD EPYC).", "HSE06 search for a lower electronic state in our DFT code (108 atoms): 986 s on 60 vCPUs (Intel Xeon).", "r²SCAN+rVV10 search for a lower electronic state in our DFT code, 3 runs (108 atoms): 200 to 418 s each on 16 vCPUs (AMD EPYC, Intel Xeon).", "screened hybrid single point in our DFT code (108 atoms): 36 s on one H200.", "screened hybrid single point with a search for a lower electronic state in our DFT code, 2 runs (108 atoms): 1,763 to 6,144 s each on 32 vCPUs (Intel Xeon).", "rev-vdW-DF2 single point in our DFT code (108 atoms): 47 s on 16 vCPUs (AMD EPYC).", "rev-vdW-DF2 relaxation with a search for a lower electronic state in our DFT code, 3 runs (108 atoms): 65 to 248 s each on 16 vCPUs (AMD EPYC, Intel Xeon).", "r²SCAN+rVV10 spin–orbit single point in our DFT code (108 atoms): 14 s on one H200.", "r²SCAN+rVV10 spin–orbit single point with a search for a lower electronic state in our DFT code, 2 runs (108 atoms): 127 to 818 s each on 32 vCPUs (AMD EPYC, Intel Xeon).", "HSE06 search for a lower electronic state in our DFT code (108 atoms): 1,802 s on 16 vCPUs (Intel Xeon).", "HSE06 search for a lower electronic state in our DFT code (108 atoms): 36 s on one H200.", "screened hybrid single point with a search for a lower electronic state in our DFT code (108 atoms): 43 s on one H200.", "r²SCAN+rVV10 spin–orbit single point with a search for a lower electronic state in our DFT code (108 atoms): 12 s on one H200."]}